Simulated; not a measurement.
{"formula": "Ca9Fe2N8", "space_group": "C2/m", "property": "band gap", "method": {"name": "HSE06, without phonons or spin–orbit coupling", "program": "dft", "known_error": "In our tests on 44 magnetic insulators of 3d metals, HSE06 missed the measured gap, mostly an edge of absorption, by 0.7 eV on average, and was usually too wide."}, "notes": ["Whether the gap is direct is judged in the zone of the magnetic cell, which is twice as large as the crystal's primitive cell and folds its bands.", "HSE06 can open a false gap in a magnetic chalcogenide, pnictide or intermetallic compound of V, Cr, Fe, Co or Ni that is really a metal, or make a real gap far too wide: in one of our tests three times the measured one.", "The remaining notes are on the crystal's structure and ground state.", "r²SCAN can choose the wrong magnetic order, or give one to a crystal that really has none."], "caution": "The crystal's structure or ground state is in some doubt; see the notes after the results.", "values": {"band_gap_eV": 0.29, "gap_type": "indirect", "least_direct_gap_eV": 0.37}, "structure": {"cell": {"a": 18.513, "b": 4.891, "c": 7.732, "beta": 111.42}, "sites": [["Ca", "2a", 0, 0, 0], ["Ca", "4i", 0.0866, 0, 0.485], ["Ca", "4i", 0.1732, 0, 0.9527], ["Ca", "4i", 0.3057, 0, 0.6795], ["Ca", "4i", 0.4616, 0, 0.2634], ["Fe", "4i", 0.308, 0, 0.3002], ["N", "4i", 0.0374, 0, 0.7467], ["N", "4i", 0.217, 0, 0.3151], ["N", "4i", 0.3177, 0, 0.0889], ["N", "4i", 0.3915, 0, 0.4983]], "relaxed_in": "r²SCAN", "starting_structure": "a calculated one from the Materials Project"}, "ground_state": {"method": "r²SCAN", "program": "dft", "energy_above_hull_meV_per_atom": 61, "band_gap_eV": 0.18, "magnetic_order": "antiferromagnetic"}, "notes_on_the_results": {"notes": ["The remaining notes are on the crystal's structure and ground state.", "Calculated moments can open a gap as narrow as this crystal's in one that is really a metal, as r²SCAN's do in TaSe₂, though a real gap may also be wider."]}, "run_times": {"this_property": ["HSE06 single point with band energies, 3 runs (38 atoms, 18 k-points, spin-polarised): from 2.3 min (bands at 8 k-points) to 2.8 min (bands at 14 k-points) on 32 vCPUs (AMD EPYC), summing to 7.7 min.", "PBEsol+U single point, 4 runs (38 atoms, 8 k-points, spin-polarised): 25 to 35 s each on 4 vCPUs (AMD EPYC), summing to 2.1 min.", "PBEsol+U search for the lowest filling of the orbitals (38 atoms, 8 k-points, spin-polarised, light settings): 84 s on 4 vCPUs (AMD EPYC).", "HSE06 single point with band energies (38 atoms, 18 k-points, bands at 8 k-points, spin-polarised): 24 min on 32 vCPUs (AMD EPYC).", "Together these used 17 vCPU-hours."]}}